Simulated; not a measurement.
{"formula": "MgRh2O4", "space_group": "Fd-3m", "property": "surface energy and band edges", "of": {"face": "(1 1 0)", "termination": "half a plane of O, with half a plane of Rh at 0.12 Å, half a plane of O at 0.24 Å and MgRhO2 at 1.63 Å beneath it as cut"}, "method": {"name": "r²SCAN on a slab, with HSE06 for the band edges that are marked so", "program": "dft", "known_error": "In our tests on ten faces, ionisation energies were on average 0.4 eV off in HSE06 and 0.8 in r²SCAN, and up to 1.1 and 1.7 too low (MgO), and seven faces' affinities 0.3 and 0.4 eV off on average, and up to 0.9 and 1.2; the surface energy is untested."}, "notes": ["The band edges are the crystal's own, and leave out the face's states in the gap.", "The cut isn't flat, but goes round some atoms.", "The cut breaks 15.5 Rh–O (2.05 Å) and 3.9 Mg–O (2.00 Å) bonds per nm², for the two new faces together.", "The slab is bare and stoichiometric. A learned potential (PET-OMat) chose its cut and starting positions, from which r²SCAN relaxed it, with its middle held. A reconstruction may have been missed.", "The remaining notes are on the crystal's structure and ground state.", "In our tests on compounds of Rh, Ir, Pd, Pt or Au with oxygen or a halogen, the gap in r²SCAN was typically 30 to 50% narrower than HSE06's, which may itself be too wide."], "caution": "The crystal's structure or ground state is in some doubt; see the notes after the results.", "values": {"surface_energy_J_per_m2": 2.24, "ionisation_energy_eV": 5.68, "electron_affinity_eV": 4.1, "ionisation_energy_hse06_eV": 6.47, "electron_affinity_hse06_eV": 3.36, "gap_at_face_eV": 0.22, "filled_surface_states_above_valence_top_eV": 0.38, "empty_surface_states_below_conduction_bottom_eV": 0.98, "tensile_surface_stress_averaged_over_directions_N_per_m": 0.3, "outer_atoms_move_out_from_slab_middle_A": {"O": -0.06}}, "structure": {"origin_choice": 2, "cell": {"a": 8.548}, "sites": [["Mg", "8a", 0.125, 0.125, 0.125], ["Rh", "16d", 0.5, 0.5, 0.5], ["O", "32e", 0.26, 0.26, 0.26]], "relaxed_in": "r²SCAN", "starting_structure": "a measured one from the Crystallography Open Database", "slab": {"atoms": 84, "thickness_A": 18.1, "surface_cell": {"a": 6.04, "b": 8.55, "gamma": 90.0}}}, "ground_state": {"method": "r²SCAN", "program": "dft", "energy_above_hull_meV_per_atom": 0, "magnetic_order": "none"}, "notes_on_the_results": {"notes": ["The remaining notes are on the crystal's structure and ground state.", "Learned potentials relaxed some other structures of this formula and put them higher, and DFT didn't calculate them, so one may still be lower."]}, "run_times": {"this_property": ["The learned potential PET-OMat, first guess at the structure, which DFT may not use (14 atoms): 10 s on 4 vCPUs (AMD EPYC).", "The learned potential PET-OMat, screening and relaxations of candidate slabs, 3 runs (at most 128 atoms): from 2.5 min (1 face) to 9.7 min (8 faces) on 16 vCPUs (AMD EPYC), summing to 15 min.", "r²SCAN single point, 19 runs: from 22 s (70 atoms, 16 k-points, cell with vacuum) to 7.9 min (140 atoms, 45 k-points, cell with vacuum) on 16 vCPUs (AMD EPYC), summing to 35 min.", "r²SCAN single point, 9 runs: from 12 s (14 atoms, 80 k-points) to 81 s (14 atoms, 1,296 k-points) on 4 vCPUs (AMD EPYC), summing to 6.1 min.", "r²SCAN relaxation in a fixed cell, 9 runs (cell with vacuum): from 59 s (56 atoms, 6 k-points, 9 steps) to 3.6 min (140 atoms, 9 k-points, 4 steps) on 16 vCPUs, summing to 18 min.", "r²SCAN single point with band energies, 4 runs (cell with vacuum): from 1.7 min (84 atoms, 20 k-points, bands at 16 k-points) to 6.1 min (140 atoms, 54 k-points, bands at 14 k-points) on 16 vCPUs (AMD EPYC), summing to 19 min.", "r²SCAN single point with band energies (14 atoms, 4×4×4 k-mesh, bands at 1 k-point): 8 s on 4 vCPUs (AMD EPYC).", "HSE06 single point (14 atoms, 4×4×4 k-mesh): 8 s on 16 vCPUs (AMD EPYC).", "HSE06 single point, 3 runs (84 atoms, cell with vacuum): from 28 min (4 k-points) to 85 min (8 k-points) on 32 vCPUs (AMD EPYC), summing to 2.4 h.", "HSE06 single point (56 atoms, 6 k-points, cell with vacuum): 19 min on 16 vCPUs (AMD EPYC).", "Together these used 104 vCPU-hours.", "These runs were for 6 cuts of its faces together."]}}